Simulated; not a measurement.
{"step": "Ta(N(CH3)2)4(NH)* → Ta(N(CH3)2)4N* + H*", "face": "ε-TaN(10-11)", "about": "Part of a network of reactions for the thermal atomic layer deposition of TaN on itself. The slab was cut from the crystal at rev-vdW-DF2's lattice (a = 5.210, c = 2.913 Å), and is 9.2 Å thick, with its lowest 58% of atoms held and N outermost. In rev-vdW-DF2 it had the lowest surface energy of 12 endings with the film's own formula, of 4 low-index faces that aren't polar, each in its smallest cell. In rev-vdW-DF2's tests of this slab with Cl, CO and an adatom, a finer k-mesh than the energies' moved an energy of adsorption by up to 0.02 eV (0.7%), a wider cell (where the site was the same) by 0.006 eV (0.3%), and more held layers by 0.03 eV (1.1%), where the percentages are of those energies' mean size. Vibrations are taken on a rigid slab, so by the reduced mass the stretch of a bond to one of its N, other than H's, can be a quarter or more too low. The film is taken to be this form of the crystal, though it may grow in another, or be amorphous.", "method": "Plane-wave PAW DFT in our DFT code. rev-vdW-DF2 made the structures and vibrations, from starts that learned potentials proposed, and r²SCAN+rVV10, optB88-vdW and RPBE are single points on those structures. optB88-vdW is close kin to rev-vdW-DF2, so their agreement shows little, and RPBE has no dispersion, so it binds large fragments too weakly. A star marks what is adsorbed. Each fragment is alone in its cell on a clean face, where a film that grows is crowded and rough. Energies are electronic, with no zero-point energy unless they say so. The slab is Ta84N84, with its lowest 98 atoms held, in a cell of 1.96 nm² by 27.5 Å, with a dipole correction. Its k-mesh is 2×2 shifted for structures and 2×2 shifted for energies, which are extrapolated from a Gaussian smearing of 0.2 eV. Each energy had a search for lower electronic states. rev-vdW-DF2's also tested for a magnet, and the other methods have spin only where it found one. Wavenumbers are with the slab held still, so by the reduced mass the stretch of a bond to one of its atoms is too low, by up to about half where that atom is much the lighter. Reactants and products are each at their lowest found, and apart, from runs that aren't among those timed here. Atoms count as bonded within 1.22 times the sum of their covalent radii plus 0.1 Å, and hollows of different stacking aren't told apart.", "search": "The learned potential PET-MAD began 18 scans and 40 guesses with the bonds half made, and refined the lowest, which it also tried at 24 other places. Another learned potential climbed from 32 copies of the lowest tops. DFT tried 4 of the lowest paths, and a lower one may exist. Moves between sites and conformers are taken to be faster than the step. One calculator jumped between all these structures, which is the likely cause of any warning on its trajectory's energy.", "known_errors": ["Against 15 barriers of small molecules on Ru, Rh, Ir and NiAl, derived from measurements (three are those of functionals that match molecular beams, one of them RPBE), the mean absolute error was 0.41 eV (46% of the mean size) in rev-vdW-DF2, 0.50 (55%) in r²SCAN+rVV10, 0.35 (39%) in optB88-vdW and 0.16 (18%) in RPBE. On average rev-vdW-DF2 put the 7 from the gas 0.56 eV (77%) too low, the 5 splittings on the surface 0.29 eV (31%) too low and the 3 recombinations 0.28 eV (22%) too high. In rev-vdW-DF2, 29 differences between them of over 0.2 eV (0.87 on average) were 58% off, and 86% had the right sign. So rev-vdW-DF2 missed our pass mark (0.2 eV and 25%, with differences under 50% off and 85% right in sign). RPBE met it. Trends between faces are barely tested. No measured case had a halogen, a precursor or a large ligand, or was on Mo or a silicide.", "In all 26 whole reactions that were checked against tabulated enthalpies (of metal halides, carbonyls and RuO₄), all four methods put the way from the gaseous precursor to the film too far uphill, by a mean 1.6 to 1.9 eV a molecule (47% to 57% of the mean size). Their spread doesn't show this error, and how it's shared among the steps is unknown.", "A random 162 steps were searched again on PET-MAD alone, about three times as hard and from another seed. In rev-vdW-DF2 its top was over 0.1 eV lower (about 14% of a typical barrier) in 24, and that much higher in 11. Only 10 of the lower ones were converged saddles that lead to the products, and those were at most 0.5 eV lower.", "As a test of the program alone, VASP made r²SCAN+rVV10 single points on the same structures for 1099 steps of smaller fragments without spin. Its barriers differed from our DFT code's by a mean 0.004 eV (0.6% of their mean size), and by at most 0.03."], "outcome": "The top is a saddle that was converged on DFT's forces, with a negative curvature along its mode. DFT relaxations from its two sides gave the structures before and after it. Those could stop at 0.05 eV/Å, so either may be a shelf and no true minimum.", "top_above_the_reactants_eV": {"rev-vdW-DF2": 0.69, "r²SCAN+rVV10": 0.74, "optB88-vdW": 0.72, "RPBE": 0.75, "range": "0.06 eV, 8% of their mean size (0.05 eV without RPBE)"}, "reaction_energy_eV": {"rev-vdW-DF2": -0.98, "r²SCAN+rVV10": -1.02, "optB88-vdW": -1.0, "RPBE": -0.92, "range": "0.10 eV, 10% of their mean size (0.04 eV without RPBE)", "signs": "agree"}, "rates": {"about": "By transition-state theory, at kT/h over the highest in free energy of the top and the two sides, with no tunnelling, diffusion or count of equivalent paths. Where two fragments meet, a constant is per site, and is to be multiplied by both coverages. The adsorbate's atoms vibrate harmonically on a rigid slab, with imaginary modes and those under 50 cm⁻¹ raised to that, which understates the entropy of what is loosely bound.", "°C": [200, 300, 400], "forward": {"rev-vdW-DF2_zero_point_change_to_the_top_eV": -0.15, "rev-vdW-DF2_prefactor_over_the_top_at_300_°C_per_s": "4.3e+12", "log10_rate_constant_per_s": {"rev-vdW-DF2": [6.9, 7.9, 8.6], "r²SCAN+rVV10": [6.3, 7.4, 8.2], "optB88-vdW": [6.5, 7.6, 8.4], "RPBE": [6.2, 7.3, 8.1], "range": [0.7, 0.6, 0.5], "range_without_RPBE": [0.6, 0.5, 0.4]}}, "backward": {"rev-vdW-DF2_zero_point_change_to_the_top_eV": -0.07, "rev-vdW-DF2_prefactor_over_the_top_at_300_°C_per_s": "9.6e+12", "log10_rate_constant_per_s": {"rev-vdW-DF2": [-4.1, -1.1, 1.1], "r²SCAN+rVV10": [-5.1, -1.9, 0.3], "optB88-vdW": [-4.7, -1.5, 0.7], "RPBE": [-4.2, -1.1, 1.0], "range": [1.0, 0.8, 0.8], "range_without_RPBE": [1.0, 0.8, 0.8]}}}, "in_rev-vdW-DF2": {"apart": {"Ta(N(CH3)2)4(NH)*": "Ta to 1 N and 2 Ta; N to 1 Ta (×2); N to 2 Ta", "Ta(N(CH3)2)4N*": "Ta to 1 N and 2 Ta; N to 1 Ta (×2); N to 2 Ta", "H*": "H to 2 Ta"}, "along_the_path": {"before": {"eV_against_the_top_on_the_structures_mesh": -0.69, "parting_N38–H39_Å": 1.03, "bonded": "Ta to 1 N and 2 Ta; N to 1 Ta (×2); N to 2 Ta"}, "top": {"eV_against_the_top_on_the_structures_mesh": 0.0, "parting_N38–H39_Å": 1.41, "bonded": "Ta to 1 N and 2 Ta; N to 1 Ta (×2); N to 2 Ta; H to 1 Ta"}, "after": {"eV_against_the_top_on_the_structures_mesh": -1.08, "parting_N38–H39_Å": 2.51, "bonded": "Ta to 1 N and 2 Ta; N to 1 Ta (×2); N to 2 Ta; H to 3 Ta"}}, "at_the_top": {"bonds_to_the_slab_Å": {"Ta1–N(s)": [2.21], "Ta1–Ta(s)": [2.88, 3.26], "N24–Ta(s)": [2.24], "N33–Ta(s)": [2.3], "N38–Ta(s)": [2.1, 2.12], "H39–Ta(s)": [2.05]}, "own_bonds_Å": {"Ta1–N6": 2.02, "C2–N6": 1.46, "N6–C7": 1.46, "Ta1–N15": 2.06, "C11–N15": 1.46, "N15–C16": 1.46, "Ta1–N24": 2.22, "C20–N24": 1.48, "N24–C25": 1.47, "Ta1–N33": 2.22, "C29–N33": 1.47, "N33–C34": 1.47, "Ta1–N38": 2.05}, "bader_charge_e": -1.14, "bader_charges_e": {"Ta1": 2.48, "C2": 0.33, "N6": -1.13, "C7": 0.33, "C11": 0.32, "N15": -1.12, "C16": 0.33, "C20": 0.3, "N24": -1.17, "C25": 0.31, "C29": 0.25, "N33": -1.17, "C34": 0.26, "N38": -1.39}, "work_function_eV": {"clean": 4.27, "with_it": 3.5}, "d_band_centre_of_the_bonded_atoms_when_clean_eV": 0.94, "largest_move_of_a_slab_atom_Å": 0.19, "wavenumbers_cm-1": "1399i 43 55 72 79 97 104 107 118 126 151 173 183 194 206 218 224 232 243 247 250 262 268 278 279 293 296 304 315 318 346 353 359 376 392 424 439 460 499 519 532 543 648 832 895 915 934 948 1019 1020 1026 1029 1035 1057 1062 1066 1090 1105 1107 1112 1113 1115 1118 1121 1170 1201 1203 1213 1223 1340 1365 1376 1378 1383 1400 1400 1403 1408 1410 1417 1418 1422 1430 1433 1435 1439 1442 1447 1453 1458 1463 1464 1498 2695 2729 2836 2849 2864 2873 2877 2879 2881 2885 2899 2909 2915 2917 2918 2932 2956 2975 3006 3012 3021 3021 3028 3048", "structure_Å": "Ta1 0.00 0.00 1.95; C2 1.52 -0.21 4.65; H3 1.23 0.84 4.66; H4 1.12 -0.69 5.56; H5 2.62 -0.27 4.71; N6 1.04 -0.89 3.44; C7 1.57 -2.25 3.42; H8 2.67 -2.24 3.43; H9 1.23 -2.82 4.30; H10 1.25 -2.77 2.51; C11 -1.70 2.53 2.83; H12 -1.57 2.76 1.76; H13 -2.79 2.45 3.02; H14 -1.33 3.38 3.43; N15 -1.02 1.29 3.20; C16 -1.41 0.94 4.56; H17 -1.05 -0.07 4.83; H18 -2.51 0.95 4.67; H19 -1.01 1.66 5.29; C20 -1.88 -2.49 2.29; H21 -0.97 -3.04 1.99; H22 -2.75 -3.07 1.95; H23 -1.89 -2.42 3.39; N24 -1.89 -1.13 1.70; C25 -3.16 -0.51 2.10; H26 -3.21 0.53 1.76; H27 -4.02 -1.07 1.68; H28 -3.29 -0.54 3.20; C29 1.37 2.82 1.82; H30 2.17 3.49 1.41; H31 0.38 3.14 1.45; H32 1.34 2.96 2.92; N33 1.62 1.43 1.43; C34 2.95 1.02 1.89; H35 3.15 -0.03 1.63; H36 3.06 1.11 2.99; H37 3.74 1.72 1.50; N38 0.47 -1.45 0.59; H39 0.55 -2.85 0.36; Ta(s) 1.17 1.28 -0.82; Ta(s) -1.29 -0.96 -0.44; N(s) -0.73 0.99 0.12; Ta(s) 1.56 -1.92 -1.17"}}, "notes": ["Whatever has over nine atoms other than H is in a wider cell than the rest. Each energy is taken against its own cell's clean slab."], "run_times": ["a search for a fragment's poses with the learned potential PET-MAD (207 atoms): 2,710 s on 16 vCPUs (AMD EPYC).", "a search for a step's saddles with the learned potential PET-MAD (207 atoms): 2,041 s on 16 vCPUs (AMD EPYC).", "rev-vdW-DF2 search for a saddle and its ends in our DFT code, with the learned potential PET-MAD choosing the steps, 2 runs (207 atoms): 2,789 to 6,939 s each on 16 vCPUs (AMD EPYC, Intel Xeon).", "rev-vdW-DF2 relaxation of a slab in our DFT code (168 atoms): 202 s on 16 vCPUs (Intel Xeon).", "a run of our DFT code that needed more memory, 2 runs (168 to 207 atoms): 312 to 967 s each on 16 vCPUs (AMD EPYC, Intel Xeon).", "rev-vdW-DF2 single point on a slab in our DFT code, with a search for lower electronic states, 2 runs (168 to 207 atoms): 813 to 890 s each on 32 vCPUs (AMD EPYC).", "r²SCAN+rVV10 single point on a slab in our DFT code, with a search for lower electronic states, 2 runs (168 to 207 atoms): 1,000 to 1,036 s each on 16 vCPUs (Intel Xeon).", "optB88-vdW single point on a slab in our DFT code, with a search for lower electronic states, 2 runs (168 to 207 atoms): 496 to 784 s each on 16 vCPUs (Intel Xeon).", "RPBE single point on a slab in our DFT code, with a search for lower electronic states, 2 runs (168 to 207 atoms): 226 to 431 s each on 16 vCPUs (AMD EPYC, Intel Xeon).", "rev-vdW-DF2 single point on a slab in our DFT code, with a search for lower electronic states (168 atoms): 192 s on 16 vCPUs (AMD EPYC).", "searches for saddles and their ends with a learned potential, and not DFT (207 atoms): 17 s on one shared H100.", "rev-vdW-DF2 force constants of an adsorbate by finite differences in our DFT code, 7 runs (207 atoms): 3,189 to 7,916 s each on 16 vCPUs (AMD EPYC, Intel Xeon)."]}